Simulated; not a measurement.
{"formula": "Sc9Zr4In11", "space_group": "Cmmm", "property": "Bader charges", "method": {"name": "r²SCAN, with Bader's analysis of the density", "program": "our DFT code", "known_error": "In our tests on over 100 crystals, our DFT code's and VASP's mean charges of an element differed by 0.01 e in the median, and by about 0.3 e at most, in perchlorates, where our DFT code's match a calculation with all the electrons."}, "notes": ["Sites are numbered by element in the order of the structure's list, and are given only where an element's atoms differ by 0.05 e or more.", "A Bader charge is not an oxidation state: in a salt it's usually smaller, and in an alloy it also counts how the atoms share the space.", "Our own script averages the atoms' charges, and gives any maximum of the density on a bond between two like atoms of a non-metal or metalloid to those atoms.", "Electrons between the atoms, as in an electride, count as an atom's unless the density has a maximum there.", "The remaining notes are on the crystal's structure and ground state.", "r²SCAN can give a metal moments that are too large, or that the real one lacks, and can choose the wrong order."], "caution": "The crystal's structure or ground state is in some doubt; see the notes after the results.", "structure": {"cell": {"a": 18.07, "b": 18.895, "c": 3.152}, "sites": [["Sc", "2a", 0, 0, 0], ["Sc", "8p", 0.1188, 0.4124, 0], ["Sc", "8p", 0.1234, 0.2426, 0], ["Zr", "8p", 0.141, 0.0817, 0], ["In", "2c", 0.5, 0, 0.5], ["In", "4h", 0.2638, 0, 0.5], ["In", "4j", 0, 0.146, 0.5], ["In", "4j", 0, 0.3245, 0.5], ["In", "8q", 0.2431, 0.331, 0.5]], "relaxed_in": "r²SCAN", "starting_structure": "a calculated one from the Alexandria database"}, "values": {"mean_charges_e": {"Sc": 1.21, "Zr": 0.57, "In": -1.2}, "charges_of_unlike_sites_e": {"Sc1": 0.95, "Sc2": 1.26, "Sc3": 1.23, "In1": -1.28, "In2": -1.09, "In3": -1.3, "In4": -1.29, "In5": -1.13}, "mean_basin_volumes_Å3": {"Sc": 14.1, "Zr": 20.9, "In": 29.8}}, "ground_state": {"method": "r²SCAN", "program": "our DFT code", "energy_above_hull_meV_per_atom": 68, "magnetic_order": "antiferromagnetic", "kind_of_order_is_decided_in_this_method": false}, "notes_on_the_results": {"notes": ["The remaining notes are on the crystal's structure and ground state.", "The magnetic order is undecided, since the lowest states are too close to rank with confidence."]}, "run_times": {"this_property": ["Our DFT code, r²SCAN single point with Bader charges (48 atoms, 88 k-points, spin-polarised): 73 min on 32 vCPUs (Intel Xeon)."]}}